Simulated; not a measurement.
{"formula": "VSb3(PO4)4", "space_group": "Pm", "property": "magnetic ground state among collinear orders", "method": {"name": "r²SCAN+U (U = 1 eV on V)", "program": "dft", "known_error": "On oxides and halides with a U in our tests, it told rightly whether a magnet has a net moment or is an antiferromagnet in 158 of 184, missed measured ordered moments by 0.3 μB on average, and gave an order to 10 of 11 that really have none. Its competing phases and elements may have used one too. Put on one zero, their energies agreed within 0.13 meV per atom in nine of ten, but about one magnetic run in fifty ended in another state."}, "notes": ["The moments are spins alone, and a site's is that within a sphere whose radius is about 0.4 of its atom's shortest bond.", "The values with spin–orbit coupling rest on a further run, with no atom moved and the spins started along c. All the others leave it out.", "In our tests on oxides, the gap in r²SCAN with a U missed measured ones by 0.5 eV on average, and was about as often too wide as too narrow."], "caution": "Some of these results are doubtful; see the notes after them.", "structure": {"cell": {"a": 4.961, "b": 6.55, "c": 9.985, "beta": 97.23}, "sites": [["V", "1a", 0.0078, 0, -0.0017], ["Sb", "1a", 0.1027, 0, 0.4416], ["Sb", "1b", 0.5939, 0.5, 0.1039], ["Sb", "1b", 0.694, 0.5, 0.589], ["P", "1a", 0.6165, 0, 0.175], ["P", "1a", 0.6987, 0, 0.6795], ["P", "1b", 0.036, 0.5, 0.8961], ["P", "1b", 0.0942, 0.5, 0.3695], ["O", "1a", 0.3094, 0, 0.1524], ["O", "1a", 0.7128, 0, 0.3265], ["O", "1a", 0.7849, 0, 0.8316], ["O", "1a", 0.9724, 0, 0.6179], ["O", "1b", 0.026, 0.5, 0.7411], ["O", "1b", 0.3995, 0.5, 0.3775], ["O", "1b", 0.7324, 0.5, 0.9256], ["O", "1b", 0.9753, 0.5, 0.2212], ["O", "2c", 0.1754, 0.3045, 0.9567], ["O", "2c", 0.5328, 0.1888, 0.6318], ["O", "2c", 0.7464, 0.1775, 0.1012], ["O", "2c", 0.9817, 0.3197, 0.4494]], "relaxed_in": "r²SCAN+U (U = 1 eV on V)", "starting_structure": "a calculated one from the Alexandria database"}, "values": {"magnetic_order": "ferromagnetic", "kind_of_order_is_decided_in_this_method": false, "net_moment_μB_per_formula_unit": 2.0, "magnetisation_T": 0.072, "site_moments_μB": {"V": 1.5}, "with_spin_orbit": {"sizes_of_spin_moments_μB": {"V": 1.49}, "net_spin_moment_μB_per_formula_unit": 2.0}, "without_it_on_the_same_k_points": {"sizes_of_spin_moments_μB": {"V": 1.5}, "net_spin_moment_μB_per_formula_unit": 2.0}, "list_of_orders": [{"order": "parallel spins", "energy_meV_per_magnetic_atom": 0}, {"order": "spins opposed in none of the V–V pairs at 4.96 Å, none at 6.55 Å and all at 9.99 Å", "energy_meV_per_magnetic_atom": 0.0}, {"order": "spins opposed in none of the V–V pairs at 4.96 Å, all at 6.55 Å and none at 9.99 Å", "energy_meV_per_magnetic_atom": 0.1}, {"order": "spins opposed in none of the V–V pairs at 4.96 Å, all at 6.55 Å and all at 9.99 Å", "energy_meV_per_magnetic_atom": 0.1}, {"order": "spins opposed in all of the V–V pairs at 4.96 Å, none at 6.55 Å and none at 9.99 Å", "energy_meV_per_magnetic_atom": 0.4}]}, "ground_state": {"method": "r²SCAN+U", "program": "dft", "energy_above_hull_meV_per_atom": 88}, "notes_on_the_results": {"notes": ["By their coarse meshes of k-points, the list's energies can be several meV off.", "The lowest orders that were compared lie within 1 meV per magnetic atom of each other, so in this method the crystal would order only below about 10 K, if at all, unless other pairs of spins couple more strongly.", "The magnetic order is undecided, since the lowest states are too close to rank with confidence. One of them has opposed spins and no net moment, and the values are for another.", "This is the lowest state found from nine collinear starts. The list's distances and energies, per V, are from rougher runs with fewer k-points, on the structure relaxed from parallel spins. With the full k-points, and relaxed only where that promised a gain, the best other state lies within 0.1 meV per V of it. In the rougher runs, an opposed order at +0.5 meV per V has a gap in r²SCAN+U that is 0.06 eV wider than parallel spins'. The list leaves out further states, from +0.4 up.", "The electrons with a U may settle in several states, and this is the lowest that a search found in this cell."]}}